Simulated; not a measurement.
{"formula": "MnCu4Zn7", "space_group": "P-1", "property": "Bader charges", "method": {"name": "r²SCAN, with Bader's analysis of the density", "program": "our DFT code", "known_error": "In our tests on over 100 crystals, our DFT code's and VASP's mean charges of an element differed by 0.01 e in the median, and by about 0.3 e at most, in perchlorates, where our DFT code's match a calculation with all the electrons."}, "notes": ["Sites are numbered by element in the order of the structure's list, and are given only where an element's atoms differ by 0.05 e or more.", "A Bader charge is not an oxidation state: in a salt it's usually smaller, and in an alloy it also counts how the atoms share the space.", "Our own script averages the atoms' charges, and gives any maximum of the density on a bond between two like atoms of a non-metal or metalloid to those atoms.", "Electrons between the atoms, as in an electride, count as an atom's unless the density has a maximum there.", "The remaining notes are on the crystal's structure and ground state.", "A non-collinear magnetic order, of which none was calculated, may be lower.", "r²SCAN can give a metal moments that are too large, or that the real one lacks, and can choose the wrong order."], "structure": {"cell": {"a": 4.616, "b": 5.266, "c": 6.6, "alpha": 78.49, "beta": 83.64, "gamma": 89.84}, "sites": [["Mn", "1a", 0, 0, 0], ["Cu", "2i", 0.1081, 0.6669, 0.3338], ["Cu", "2i", 0.3906, 0.0815, 0.6682], ["Zn", "1c", 0, 0.5, 0], ["Zn", "2i", 0.1218, 0.1616, 0.3418], ["Zn", "2i", 0.3764, 0.5845, 0.6577], ["Zn", "2i", 0.4955, 0.751, 0.008]], "relaxed_in": "r²SCAN", "starting_structure": "a calculated one from the Alexandria database"}, "values": {"mean_charges_e": {"Mn": 0.51, "Cu": -0.2, "Zn": 0.04}, "charges_of_unlike_sites_e": {"Zn1": -0.09, "Zn2": 0.09, "Zn3": 0.14, "Zn4": -0.02}, "mean_basin_volumes_Å3": {"Mn": 12.1, "Cu": 13.1, "Zn": 13.1}}, "ground_state": {"method": "r²SCAN", "program": "our DFT code", "energy_above_hull_meV_per_atom": 55, "magnetic_order": "antiferromagnetic"}, "run_times": {"this_property": ["Our DFT code, r²SCAN single point with Bader charges (24 atoms, 320 k-points, spin-polarised): 3.4 min on 16 vCPUs (AMD EPYC)."]}}